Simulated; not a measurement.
{"formula": "Y6Ge2Te3S", "space_group": "C2/m", "property": "electric field gradients and quadrupole couplings", "method": {"name": "r²SCAN+rVV10", "program": "dft", "known_error": "In our tests on 74 crystals, 83 quadrupole couplings of various elements lay typically 10% from the measured ones, and within 25% four times in five, though small ones can be far off."}, "notes": ["The gradients are for atoms at rest. Vzz is the tensor's principal value of largest size. A coupling is the size of eQVzz/h, for the isotope's tabulated quadrupole moment Q (Stone, IAEA, INDC(NDS)-0833, 2021). A site's number counts its element's sites in the structure's order.", "Spin–orbit coupling is left out, which can move the gradients at and beside Te. In our tests it moved some heavy elements' by next to nothing, and Bi's in Bi₂Se₃ by over half."], "caution": "Some of these results are doubtful; see the notes after them.", "structure": {"cell": {"a": 18.503, "b": 4.177, "c": 8.514, "beta": 105.04}, "sites": [["Y", "4i", 0.1603, 0, 0.6007], ["Y", "4i", 0.173, 0, 0.0647], ["Y", "4i", 0.4917, 0, 0.269], ["Ge", "4i", 0.3344, 0, 0.1704], ["Te", "2a", 0, 0, 0], ["Te", "4i", 0.3349, 0, 0.6665], ["S", "2c", 0, 0, 0.5]], "relaxed_in": "r²SCAN+rVV10", "starting_structure": "a calculated one from the Alexandria database"}, "values": {"sites": {"Y1": {"Vzz_1e21_V_per_m2": 5.53, "asymmetry": 0.15}, "Y2": {"Vzz_1e21_V_per_m2": 0.82, "asymmetry": 0.3}, "Y3": {"Vzz_1e21_V_per_m2": -5.24, "asymmetry": 0.04}, "Ge": {"Vzz_1e21_V_per_m2": -0.79, "asymmetry": 0.44, "isotope": "73Ge", "quadrupole_coupling_size_MHz": 3.75, "highest_NQR_line_MHz": 0.616}, "Te1": {"Vzz_1e21_V_per_m2": 5.19, "asymmetry": 0.41}, "Te2": {"Vzz_1e21_V_per_m2": 3.69, "asymmetry": 0.36}, "S": {"Vzz_1e21_V_per_m2": -0.85, "asymmetry": 0.96, "Vzz_axis": "at 68° to its shortest bond (to Y)", "isotope": "33S", "quadrupole_coupling_size_MHz": 1.43, "highest_NQR_line_MHz": 0.817}}}, "ground_state": {"method": "r²SCAN+rVV10", "program": "dft", "energy_above_hull_meV_per_atom": 15, "magnetic_order": "none"}, "notes_on_the_results": {"notes": ["At S, a coarser mesh of k-points changes the gradient by 6%.", "By Löwdin's projections, S's p orbital along the axis of Vzz holds 1.59 electrons, and the two across it 1.59 each on average. These counts move charge from anions to cations, so they compare only between sites with like neighbours, and to about 0.03 electron. In our tests an imbalance of under 0.2 electron followed the gradient poorly.", "At Y1, Y2, Y3, Ge, Te1 and Te2, a coarser mesh of k-points may change the gradient by up to a quarter, or by 0.04 × 10²¹ V/m² where it is small.", "Where the asymmetry is near 1, Vzz's sign and axis say little."]}, "run_times": {"this_property": ["r²SCAN+rVV10 single point with electric field gradients, 2 runs (12 atoms): 16 s (288 k-points) and 30 s (600 k-points) on 16 vCPUs (AMD EPYC).", "r²SCAN+rVV10 single point (12 atoms, 288 k-points): 25 s on 16 vCPUs (AMD EPYC).", "Together these used 19 vCPU-minutes."]}}